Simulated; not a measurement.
{"title": "The residual resistivity of amorphous Ru30Al45O25", "composition, at.%": {"Ru": 30.0, "Al": 45.0, "O": 25.0}, "series": ["The residual resistivity of amorphous Ru–Al–O with Ru:Al about 2:3", "The residual resistivity of amorphous Ru–Al–O with about 25 at.% O"], "method": "The Kubo–Greenwood formula, summed by our own script on the levels and velocities of plane-wave PAW DFT in VASP 6.6.1, in r²SCAN, PBEsol and LDA, all on structures that PBEsol relaxed at 520 eV on 2×2×2 k-points. Each method has one self-consistent run on each cell, on 8 other inequivalent k-points, at 400 eV, with a Gaussian smearing of 0.1 eV and the PBE PAW datasets O, Al and Ru. The runs have no spin, and no moments were tried. A periodic cell conducts perfectly by itself, so each one's conductivity, as a mean over directions, was summed with an added scattering rate η of 0.1 to 0.5 eV (a Lorentzian's half width), and fitted to 1/(ρ + aη) + cη. The result is the cells' mean ρ, and the extrapolation is our own. The atoms are at rest, so it leaves out phonons, as well as grain boundaries, surfaces, spin–orbit coupling and localisation beyond the cell.", "structures found by": "Three glasses of 140 atoms in a cube were quenched on the learned potential PET-MAD-XS, which has no spin, with every mass set to 40 u. Each random packing was held at 4200 K for 4 ps, cooled to 1260 K at a fixed volume, in 20 ps, and then further at zero pressure. The learned potential PET-MAD relaxed its atoms, and PBEsol then relaxed those and its volume. That is a far faster quench than any real one, and a deposited film may be less dense, differently ordered, partly crystalline or of several phases.", "our tests": "We haven't tested the size of the glass's cell, or the speed of its quench.", "lab check": "This method missed its lab check on glasses. r²SCAN (or PBEsol, for one with moments) was off by a factor of 1.5 on average, where our limit for passing is 1.35, against the measured resistivities of 14 amorphous alloys of transition metals with Si, Al or N. It was too low for 12 of them, and sevenfold too low for the richest in Si. It also put two of Ti with Si in the wrong order, among three pairs that differ only in composition. All were of two elements, only one had N, and none had Cu, Ru, Rh, Ir, B, C, O or two transition metals.", "doubts": ["Some of these results are doubtful; see the notes after them."], "results": {"r²SCAN": {"the residual resistivity, in µΩ·cm": 435, "the same from each cell alone, µΩ·cm": [492, 408, 405], "the same from η of 0.2 to 0.6 eV, µΩ·cm": 429, "states at the Fermi level, per eV and atom": 0.39}, "PBEsol": {"the residual resistivity, in µΩ·cm": 407, "the same from each cell alone, µΩ·cm": [451, 390, 379], "the same from η of 0.2 to 0.6 eV, µΩ·cm": 400, "states at the Fermi level, per eV and atom": 0.43}, "LDA": {"the residual resistivity, in µΩ·cm": 403, "the same from each cell alone, µΩ·cm": [446, 388, 376], "the same from η of 0.2 to 0.6 eV, µΩ·cm": 397, "states at the Fermi level, per eV and atom": 0.43}}, "the methods' range, as % of their mean": 8, "the relaxed cells, in PBEsol": {"density, g/cm³": 5.8, "shortest and typical distance from an atom of the first element to the nearest of the second, Å": {"O–O": [2.39, 2.57], "O–Ru": [2.11, 3.4], "O–Al": [1.7, 1.78], "Ru–Ru": [2.25, 2.54], "Ru–Al": [2.32, 2.47], "Al–Al": [2.47, 2.74]}}, "the first cell": {"vectors, Å": [[12.292, 0.0, 0.0], [0.0, 12.292, 0.0], [0.0, 0.0, 12.292]], "atoms, Å": [["O", 3.71, 2.62, 4.61], ["O", 3.65, 1.84, 7.41], ["O", 2.4, 10.01, 2.02], ["O", 1.92, 0.46, 2.76], ["O", 2.08, 0.59, 5.62], ["O", 9.65, 6.17, 2.18], ["O", 2.99, 12.05, 0.11], ["O", 4.76, 2.8, 9.63], ["O", 4.79, 4.18, 0.82], ["O", 4.98, 1.51, 12.1], ["O", 3.66, 0.44, 9.82], ["O", 3.05, 2.68, 1.63], ["O", 5.7, 11.69, 11.08], ["O", 5.76, 2.93, 2.7], ["O", 10.08, 10.19, 1.84], ["O", 4.76, 5.0, 4.0], ["O", 11.95, 8.42, 0.55], ["O", 1.51, 10.39, 4.57], ["O", 4.92, 10.34, 1.09], ["O", 7.99, 11.91, 3.1], ["O", 6.14, 0.86, 4.69], ["O", 1.86, 10.26, 11.04], ["O", 11.49, 10.38, 11.15], ["O", 4.05, 11.41, 4.15], ["O", 0.82, 0.65, 11.27], ["O", 6.92, 1.76, 9.96], ["O", 7.5, 10.87, 0.77], ["O", 5.07, 0.55, 2.0], ["O", 6.54, 1.89, 7.33], ["O", 7.54, 2.99, 0.11], ["O", 6.22, 10.36, 3.82], ["O", 12.28, 8.79, 3.06], ["O", 7.38, 4.8, 2.7], ["O", 0.11, 11.42, 1.38], ["O", 6.56, 3.59, 5.09], ["Al", 10.86, 9.86, 3.5], ["Al", 6.13, 5.66, 5.1], ["Al", 10.03, 9.52, 10.19], ["Al", 8.4, 1.82, 11.07], ["Al", 5.19, 1.21, 10.41], ["Al", 4.8, 2.28, 1.34], ["Al", 8.83, 6.93, 5.35], ["Al", 12.01, 7.26, 11.45], ["Al", 10.73, 0.23, 7.78], ["Al", 1.52, 2.24, 2.41], ["Al", 6.33, 8.02, 8.63], ["Al", 7.98, 3.58, 3.85], ["Al", 6.41, 9.41, 0.62], ["Al", 8.94, 11.68, 1.53], ["Al", 8.95, 2.71, 1.26], ["Al", 2.25, 12.01, 10.69], ["Al", 0.75, 1.62, 8.59], ["Al", 3.08, 4.42, 4.44], ["Al", 7.92, 6.52, 2.55], ["Al", 3.56, 0.13, 8.0], ["Al", 1.47, 6.68, 5.17], ["Al", 0.23, 7.35, 1.94], ["Al", 10.51, 4.76, 3.04], ["Al", 4.81, 9.9, 4.86], ["Al", 2.89, 8.8, 10.92], ["Al", 8.0, 10.35, 4.06], ["Al", 3.78, 8.95, 1.48], ["Al", 11.93, 3.0, 4.6], ["Al", 7.48, 10.61, 8.6], ["Al", 2.62, 2.23, 5.99], ["Al", 10.07, 5.97, 0.45], ["Al", 0.55, 9.64, 9.84], ["Al", 2.62, 5.85, 7.61], ["Al", 11.68, 12.15, 10.35], ["Al", 5.59, 11.95, 3.38], ["Al", 1.81, 9.02, 3.43], ["Al", 11.29, 5.04, 9.83], ["Al", 5.16, 5.6, 12.01], ["Al", 4.76, 12.03, 0.41], ["Al", 0.29, 2.41, 11.43], ["Al", 5.4, 2.47, 4.34], ["Al", 8.07, 4.49, 11.47], ["Al", 5.6, 4.79, 2.37], ["Al", 2.76, 10.09, 8.15], ["Al", 2.38, 11.89, 4.25], ["Al", 11.43, 10.12, 0.65], ["Al", 8.11, 1.37, 8.33], ["Al", 11.47, 0.41, 2.45], ["Al", 6.23, 0.19, 6.59], ["Al", 7.32, 9.19, 6.38], ["Al", 7.57, 11.29, 11.32], ["Al", 11.39, 3.47, 7.43], ["Al", 6.36, 3.55, 9.4], ["Al", 7.41, 7.09, 12.12], ["Al", 5.17, 5.74, 7.97], ["Al", 2.85, 4.39, 1.03], ["Al", 7.41, 3.41, 6.75], ["Al", 1.87, 11.57, 1.38], ["Al", 5.29, 10.13, 9.99], ["Al", 8.23, 0.72, 4.6], ["Al", 0.21, 10.33, 5.86], ["Al", 3.11, 8.44, 6.2], ["Al", 3.38, 3.19, 8.61], ["Ru", 1.27, 4.24, 6.14], ["Ru", 2.92, 6.82, 0.06], ["Ru", 1.07, 8.39, 7.49], ["Ru", 0.1, 1.11, 6.1], ["Ru", 3.8, 7.94, 8.65], ["Ru", 10.53, 2.11, 9.55], ["Ru", 5.65, 7.3, 1.73], ["Ru", 9.69, 2.02, 6.38], ["Ru", 8.88, 8.17, 8.12], ["Ru", 3.63, 5.57, 9.92], ["Ru", 5.39, 7.71, 6.34], ["Ru", 7.47, 5.85, 7.24], ["Ru", 10.69, 12.02, 5.05], ["Ru", 9.93, 5.93, 7.79], ["Ru", 9.59, 4.35, 5.58], ["Ru", 0.85, 4.86, 3.29], ["Ru", 9.63, 9.41, 5.56], ["Ru", 11.62, 2.87, 1.62], ["Ru", 0.17, 5.88, 7.72], ["Ru", 0.81, 11.51, 8.16], ["Ru", 5.17, 10.35, 7.44], ["Ru", 6.8, 7.93, 4.09], ["Ru", 11.48, 5.62, 5.28], ["Ru", 8.6, 11.58, 6.66], ["Ru", 10.23, 1.0, 0.11], ["Ru", 2.55, 6.6, 2.46], ["Ru", 10.43, 3.73, 11.71], ["Ru", 1.18, 3.96, 9.14], ["Ru", 6.72, 5.87, 10.01], ["Ru", 8.84, 4.06, 8.99], ["Ru", 1.48, 4.92, 11.26], ["Ru", 10.91, 10.0, 7.81], ["Ru", 9.85, 2.19, 3.5], ["Ru", 5.17, 7.9, 11.07], ["Ru", 9.4, 6.62, 10.48], ["Ru", 9.25, 11.92, 9.75], ["Ru", 7.65, 8.94, 10.43], ["Ru", 11.28, 7.72, 8.98], ["Ru", 11.24, 7.77, 6.28], ["Ru", 4.05, 7.63, 4.03], ["Ru", 0.13, 5.08, 0.76], ["Ru", 1.53, 7.07, 9.78]]}, "notes_on_the_results": {"doubts": ["Above about 300 µΩ·cm, localisation and the functionals' too small gaps matter, so the true value may be far higher.", "Its elements have begun to part, on the scale of the whole cell, so the value may depend on the cell's size."]}, "run_times": ["melting and quenching, on the learned potential PET-MAD-XS, 3 runs (140 atoms): 1,344 to 1,363 s each on 4 vCPUs (AMD EPYC).", "relaxations with the learned potential PET-MAD, and not DFT, 3 runs (140 atoms): 27 to 36 s each on 4 vCPUs (AMD EPYC).", "PBEsol relaxation, in VASP, 6 runs (140 atoms): 215 to 2,597 s each on 32 vCPUs (AMD EPYC).", "r²SCAN single point with optical matrix elements, in VASP, 3 runs (140 atoms): 662 to 922 s each on 32 vCPUs (AMD EPYC, Intel Xeon).", "PBEsol single point with optical matrix elements, in VASP, 3 runs (140 atoms): 444 to 590 s each on 32 vCPUs (AMD EPYC).", "LDA single point with optical matrix elements, in VASP, 3 runs (140 atoms): 554 to 727 s each on 32 vCPUs (AMD EPYC)."]}